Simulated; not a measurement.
{"formula": "NdY2In3Se6", "space_group": "C2/m", "property": "relaxed structure and formation energy", "method": {"name": "r²SCAN+rVV10", "program": "our DFT code"}, "notes": ["A learned potential took the relaxation's first steps, and DFT finished it. No distortion of lower symmetry was looked for, except any that an order of spins or orbitals brings, so the crystal may be unstable against one.", "The hull is built from a list of measured and predicted phases of these elements, in the same method. Most of those were relaxed by a learned potential and then loosely by DFT, which in a few left the potential's cell as it was.", "A label such as In1 counts that element's sites, in the structure's order.", "Our list of phases has no other structure of this formula, so none was compared.", "Nd is calculated as trivalent, with its 4f electrons held in the core, so their moment and levels are left out. Its PAW file is pslibrary's, regenerated with an added f projector that was set by agreement with VASP.", "Holding 4f in the core leaves false steps in formation energy from one lanthanide to the next. The energy above the hull mostly cancels these steps. A frozen 4f shell overstates the lanthanides' contraction. In our r²SCAN tests against measured cells, insulators' volumes were typically 2% too large with Pr or Nd and 1 to 2% too small with Dy to Tm, against 0.5% too large with Y, La or Lu."], "caution": "Some of these results are doubtful; see the notes after them.", "structure": {"cell": {"a": 7.195, "b": 12.455, "c": 8.03, "beta": 107.35}, "sites": [["Nd", "2a", 0, 0, 0], ["Y", "4g", 0, 0.3333, 0], ["In", "2d", 0, 0.5, 0.5], ["In", "4h", 0, 0.1651, 0.5], ["Se", "4i", 0.2716, 0, 0.7893], ["Se", "8j", 0.242, 0.1709, 0.2135]], "relaxed_in": "r²SCAN+rVV10", "before_relaxation": {"source": "a calculated one from the Alexandria database", "space_group": "C2/m", "cell": {"a": 7.275, "b": 12.596, "c": 8.101, "beta": 107.41}, "sites": [["Nd", "2a", 0, 0, 0], ["Y", "4g", 0, 0.3333, 0], ["In", "2d", 0, 0.5, 0.5], ["In", "4h", 0, 0.1653, 0.5], ["Se", "4i", 0.2714, 0, 0.7903], ["Se", "8j", 0.2413, 0.1707, 0.2119]]}}, "values": {"formation_energy_eV_per_atom": -1.49, "energy_above_hull_meV_per_atom": 59, "band_gap_eV": 0.79, "gap_is_direct": false, "least_direct_gap_eV": 1.36, "density_g_per_cm3": 5.51, "volume_Å3_per_atom": 28.62, "magnetic_order_without_4f_moments": "none", "dimensions_of_bonding": 3, "is_polar": false, "nearest_neighbours_Å": {"Y–Se": 2.87, "Nd–Se": 2.94, "In–Se": 3.22}, "neighbours": {"Nd": "6 Se (2 at 2.94 and 4 at 2.95 Å) [NdSe₆ octahedron]", "Y": "6 Se (2 at 2.87 and 4 at 2.88 Å) [YSe₆ octahedron]", "In1": "6 Se (2 at 3.22 and 4 at 3.27 Å) [InSe₆ octahedron, angles 78 to 102°]", "In2": "6 Se (2 at 3.22, 2 at 3.27 and 2 at 3.28 Å) [InSe₆ octahedron, angles 78 to 102°]", "Se1": "2 Y at 2.87 Å, 1 Nd at 2.94 Å and 3 In (1 at 3.22 and 2 at 3.28 Å)", "Se2": "2 Y at 2.88 Å, 1 Nd at 2.95 Å and 3 In (1 at 3.22 and 2 at 3.27 Å)"}, "lowest_mixture_of_other_formulas": [{"formula": "NdY3Se6", "space_group": "P2_1/m", "share_of_atoms": 0.417, "formation_energy_eV_per_atom": -2.211, "structure_is_by_analogy": true}, {"formula": "InSe", "space_group": "R3m", "share_of_atoms": 0.25, "formation_energy_eV_per_atom": -0.654, "structure_is_from": "the Materials Project"}, {"formula": "NdYSe3", "space_group": "Pnma", "share_of_atoms": 0.208, "formation_energy_eV_per_atom": -2.227, "structure_is_by_analogy": true}, {"formula": "In", "share_of_atoms": 0.125}], "energy_above_that_mixture_meV_per_atom": 59}, "notes_on_the_results": {"notes": ["Through its 6 Se, Nd shares edges with 6 Y and 6 In, and corners with 6 In. Through its 6 Se, Y shares edges with 3 Nd, 3 Y and 6 In, and corners with 6 In. Through its 6 Se, each In shares edges with 2 Nd, 4 Y and 6 In, and corners with 2 Nd and 4 Y.", "The formation energy is relative to double hcp Nd, hcp Y (ferromagnetic in r²SCAN+rVV10, unlike the real metal; the moments lower that metal by about 40 meV per Y atom), fcc In and trigonal Se.", "No moments survive from a start with parallel spins.", "The band gap is indirect, from the zone-boundary point k = (0, 0, 0.5) to the zone-boundary point k = (0.5, 0.5, −0.5). The least direct gap lies at the zone-boundary point k = (0, 0, 0.5). Here k is in the reciprocal axes of the conventional cell.", "At its size, the gap in r²SCAN+rVV10 is typically 20 to 40% too narrow, by our tests, and can be under half the real one."], "on_the_method": {"known_error": "On compounds with a large volume per atom in our tests, it missed measured formation enthalpies by 0.06 eV per atom and volumes by 1.7% on average. Its competing phases and elements may have used any of our builds. Put on one zero, their energies agreed within 0.13 meV per atom in nine of ten, but about one magnetic run in fifty ended in another state."}}, "run_times": {"relaxation_and_ground_state": ["The learned potential PET-OMat, first guess at the structure, which DFT may not use (12 atoms): 7 s on 4 vCPUs (Intel Xeon).", "Our DFT code, r²SCAN+rVV10 single point (12 atoms, 30 k-points, spin-polarised): 11 s on 4 vCPUs (AMD EPYC).", "Our DFT code, r²SCAN+rVV10 relaxation, 2 runs (12 atoms): 7 s (108 k-points, 2 steps) and 10 s (63 k-points, 6 steps) on 16 vCPUs (AMD EPYC).", "Our DFT code, r²SCAN+rVV10 single point with band energies, 3 runs (12 atoms, 84 k-points): from 6 s (bands at 15 k-points) to 14 s (bands at 48 k-points) on 16 vCPUs, summing to 34 s.", "Together these used 15 vCPU-minutes."]}}